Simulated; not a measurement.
{"formula": "Zr3Ni8Ga", "space_group": "R3m", "property": "Bader charges", "method": {"name": "r²SCAN, with Bader's analysis of the density", "program": "our DFT code", "known_error": "In our tests on over 100 crystals, our DFT code's and VASP's mean charges of an element differed by 0.01 e in the median, and by about 0.3 e at most, in perchlorates, where our DFT code's match a calculation with all the electrons."}, "notes": ["Sites are numbered by element in the order of the structure's list, and are given only where an element's atoms differ by 0.05 e or more.", "A Bader charge is not an oxidation state: in a salt it's usually smaller, and in an alloy it also counts how the atoms share the space.", "Our own script averages the atoms' charges, and gives any maximum of the density on a bond between two like atoms of a non-metal or metalloid to those atoms.", "Electrons between the atoms, as in an electride, count as an atom's unless the density has a maximum there."], "caution": "The crystal's structure or ground state is in some doubt; see the notes after the results.", "structure": {"cell": {"a": 4.83, "c": 23.675}, "sites": [["Zr", "3a", 0, 0, 0], ["Zr", "3a", 0, 0, 0.1278], ["Zr", "3a", 0, 0, 0.5161], ["Ni", "3a", 0, 0, 0.3181], ["Ni", "3a", 0, 0, 0.819], ["Ni", "9b", 0.1657, 0.8343, 0.4028], ["Ni", "9b", 0.1686, 0.8314, 0.9019], ["Ga", "3a", 0, 0, 0.6409]], "relaxed_in": "r²SCAN", "starting_structure": "a calculated one from the Alexandria database"}, "values": {"mean_charges_e": {"Zr": 1.53, "Ni": -0.57, "Ga": -0.03}, "charges_of_unlike_sites_e": {"Zr1": 1.56, "Zr2": 1.49, "Zr3": 1.54, "Ni1": -0.45, "Ni2": -0.64, "Ni3": -0.61, "Ni4": -0.55}, "mean_basin_volumes_Å3": {"Zr": 13.4, "Ni": 13.0, "Ga": 15.0}}, "ground_state": {"method": "r²SCAN", "program": "our DFT code", "energy_above_hull_meV_per_atom": 65, "magnetic_order": "ferromagnetic", "kind_of_order_is_decided_in_this_method": false}, "notes_on_the_results": {"notes": ["The remaining notes are on the crystal's structure and ground state.", "The magnetic order is undecided, since the lowest states are too close to rank with confidence. DFT often gives a metal weak moments that the real one lacks, so this one's may not be real."]}, "run_times": {"this_property": ["Our DFT code, r²SCAN single point with Bader charges (12 atoms, 500 k-points, spin-polarised): 58 s on 16 vCPUs (AMD EPYC)."]}}